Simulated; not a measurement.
{"formula": "WSe2", "space_group": "R3m", "property": "relaxed structure and formation energy", "method": {"name": "r²SCAN+rVV10", "program": "our DFT code", "known_error": "On layered crystals in our tests, it missed measured formation enthalpies by 0.08 eV per atom and volumes by 1.9% on average. Its competing phases and elements may have used any of our builds. Put on one zero, their energies agreed within 0.13 meV per atom in nine of ten, but about one magnetic run in fifty ended in another state."}, "notes": ["A learned potential took the relaxation's first steps, and DFT finished it. No distortion of lower symmetry was looked for, except any that an order of spins or orbitals brings, so the crystal may be unstable against one.", "The values with spin–orbit coupling rest on a further run, with no atom moved. All the others leave it out. In our tests on six compounds, our DFT code and VASP differed by 0.01 eV per atom on average in the coupling's effect on the formation energy.", "The hull is built from a list of measured and predicted phases of these elements, in the same method. Most of those were relaxed by a learned potential and then loosely by DFT, which in a few left the potential's cell as it was.", "In our tests the cohesive energies of 22 transition metals missed by 0.4 eV per atom on average, and a compound carries its elements' errors in proportion.", "A label such as Se1 counts that element's sites, in the structure's order.", "The formation energy is relative to bcc W and trigonal Se.", "The list of phases keeps few compounds that are far from stable, so others may well be bound, and the lowest mixture would then be lower.", "The gap in r²SCAN+rVV10 is typically 20 to 30% too narrow, by our tests.", "With spin–orbit coupling a gap in r²SCAN+rVV10 is usually too narrow, so it needn't be nearer the real one than the gap without."], "values": {"formation_energy_eV_per_atom": -0.612, "energy_above_hull_meV_per_atom": 0, "cohesive_energy_eV_per_atom": 5.21, "band_gap_eV": 1.16, "gap_is_direct": false, "least_direct_gap_eV": 1.7, "density_g_per_cm3": 9.13, "volume_Å3_per_atom": 20.71, "magnetic_order": "none", "formation_energy_with_spin_orbit_eV_per_atom": -0.587, "band_gap_with_spin_orbit_eV": 1.01, "least_direct_gap_with_spin_orbit_eV": 1.41, "dimensions_of_bonding": 2, "is_polar": true, "nearest_neighbours_Å": {"W–Se": 2.53}, "neighbours": {"W": "6 Se at 2.53 Å and 6 W at 3.30 Å [WSe₆ trigonal prism]", "Se1": "3 W at 2.53 Å", "Se2": "3 W at 2.53 Å"}, "lowest_mixture_of_other_formulas": [{"formula": "Se", "share_of_atoms": 0.667}, {"formula": "W", "share_of_atoms": 0.333}], "energy_above_that_mixture_meV_per_atom": -612}, "measured": ["Measured on WSe2 (P63/mmc): band gap 1.16 eV (single crystal, indirect, photocurrent spectroscopy).", "Measured on WSe2 (phase not stated): band gap 1.2 eV (layer-type structure).", "Measured on WSe2 (2H, P63/mmc): band gap 1.2 eV.", "Measured on WSe2 (P63/mmc): cohesive energy 5.13 eV per atom (heats of formation).", "Measured on WSe2 (hexagonal, P63/mmc): density 9 g/cm³.", "Measured on WSe2 (hexagonal, P63/mmc): density 9.2 g/cm³ (298 K).", "Measured on WSe2 (P63/mmc): formation enthalpy -190 kJ/mol (at 298 K).", "Measured on WSe2 (P63/mmc): formation enthalpy -185.3 kJ/mol (298 K).", "Measured on WSe2 (2H, P63/mmc): smallest direct gap 1.71 eV (77 K, A exciton transition energy, exciton binding not added).", "Measured on WSe2 (P63/mmc): smallest direct gap 1.62 eV (300 K, piezoreflectance).", "Measured on WSe2 (P63/mmc): volume 20.26 Å³/atom (diffraction).", "Measured on WSe2 (P63/mmc): volume 20.15 Å³/atom (diffraction)."], "structure": {"cell": {"a": 3.302, "c": 19.741}, "sites": [["W", "3a", 0, 0, 0], ["Se", "3a", 0, 0, 0.2491], ["Se", "3a", 0, 0, 0.4177]], "relaxed_in": "r²SCAN+rVV10", "before_relaxation": {"source": "a calculated one from the Alexandria database", "space_group": "R3m", "cell": {"a": 3.323, "c": 21.529}, "sites": [["W", "3a", 0, 0, 0], ["Se", "3a", 0, 0, 0.2552], ["Se", "3a", 0, 0, 0.4115]]}}, "notes_on_the_results": {"notes": ["Through its 6 Se, W shares edges with 6 W.", "The strongest bonds, judged by their lengths, form layers, and the shortest contact between those is Se–Se at 3.77 Å.", "Another structure of this formula, a measured one (COD 9012193) in space group P6_3/mmc, lies 2 meV per atom below the crystal, which counts as a tie, and has nearly the same volume.", "No moments survive from a start with parallel spins.", "The band gap is indirect, from the zone-boundary point k = (0, 0, 1.5) to a point near k = (0.18, 0.18, 0). The least direct gap lies at a point near k = (0.34, 0.33, 0.44). Here k is in the reciprocal axes of the conventional cell."]}, "run_times": {"relaxation_and_ground_state": ["The learned potential PET-MAD, first guess at the structure, which DFT may not use (3 atoms): 18 s on 4 vCPUs (AMD EPYC).", "Our DFT code, r²SCAN+rVV10 single point, 2 runs (3 atoms): 3 s (100 k-points) and 5 s (196 k-points, spin-polarised) on 4 vCPUs (AMD EPYC).", "Our DFT code, r²SCAN+rVV10 relaxation, 2 runs (3 atoms): 8 s (196 k-points, 7 steps) and 10 s (722 k-points, 4 steps) on 4 vCPUs.", "Our DFT code, r²SCAN+rVV10 single point with band energies, 3 runs (3 atoms, 196 k-points): from 4 s (bands at 26 k-points) to 7 s (bands at 15 k-points) on 4 vCPUs (Intel Xeon), summing to 17 s.", "Our DFT code, r²SCAN+rVV10+SOC single point with band energies, 2 runs (3 atoms, 100 k-points): 4 s (bands at 11 k-points) and 13 s (with a search for the band edges over many further k-points) on 4 vCPUs.", "Together these used 5.2 vCPU-minutes."]}}